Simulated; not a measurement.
{"formula": "PrH2", "space_group": "Fm-3m", "property": "relaxed structure and ground state", "method": {"name": "PBE0", "program": "our DFT code", "in_general": "The crystal is relaxed with density functional theory in our DFT code, a plane-wave PAW code, using PBE0, a hybrid functional with a quarter of exact exchange, with spin. DFT starts from a learned potential's guess (PET-MAD or PET-OMat) where that lies near the starting structure, and from the starting structure too where the guess goes far. A few collinear magnetic orders are tried wherever a moment survives, and the relaxation keeps the starting symmetry unless such an order lowers it. All this is at 0 K, for perfectly ordered crystals, without zero-point energy, spin–orbit coupling, a Hubbard U or long-range dispersion forces. Here r²SCAN relaxes each crystal first and searches its magnetic orders. PBE0 then relaxes it again on a coarser k-mesh, and its energy is corrected to the usual mesh by the change that r²SCAN shows between the two. In HSE06, where we tested it, that leaves an error of about 2 meV per atom in an insulator, and up to 20 in a metal. Where both functionals give a crystal no moments and a gap of over 0.15 eV, and r²SCAN shows that the coarser mesh displaces its structure, that is corrected in the same way.", "caveats": ["Holding 4f in the core can leave false steps in formation energy against La and Lu, which keep it in the valence. We haven't measured them in PBE0. A frozen 4f shell overstates the lanthanides' contraction. In our r²SCAN tests against measured cells, insulators' volumes were typically 2% too large with Pr or Nd and 1 to 2% too small with Dy to Tm, against 0.5% too large with Y, La or Lu.", "Our PAW files hold the 4f electrons of Pr in the core, as those of a trivalent ion, so its 4f moments and levels are left out unless a method treats that shell by name."]}, "notes": ["Pr is calculated as trivalent, with its 4f electrons held in the core, so their moment and levels are left out. Its PAW file is pslibrary's, regenerated by Quantum ESPRESSO 7.5's atomic code with an added f projector that was set by agreement with VASP.", "Holding 4f in the core can leave false steps in formation energy against La and Lu, which keep it in the valence. We haven't measured them in PBE0. A frozen 4f shell overstates the lanthanides' contraction. In our r²SCAN tests against measured cells, insulators' volumes were typically 2% too large with Pr or Nd and 1 to 2% too small with Dy to Tm, against 0.5% too large with Y, La or Lu.", "PBE0 began from r²SCAN's result, and ran on a coarser k-mesh. Its energy is corrected to the usual mesh by the change that r²SCAN shows between the two, which in a metal leaves it uncertain by 5 to 20 meV per atom."], "values": {"volume_Å3_per_atom": 14.22, "density_g_per_cm3": 5.56, "formation_energy_eV_per_atom": -0.727, "band_gap_eV": 0.0, "magnetic_order_without_4f_moments": "none"}, "structure": {"cell": {"a": 5.547}, "sites": [["Pr", "4a", 0, 0, 0], ["H", "8c", 0.25, 0.25, 0.25]], "relaxed_in": "PBE0", "starting_structure": "a measured one, of the deuterated compound, from the Crystallography Open Database", "before_relaxation": {"space_group": "Fm-3m", "cell": {"a": 5.491}, "sites": [["Pr", "4a", 0, 0, 0], ["H", "8c", 0.25, 0.25, 0.25]]}}, "measured": ["Measured at an unlisted temperature: a = 5.491 Å (Arons and Cable, Solid State Communications 55, 835, 1985; COD 1537670). That crystal had deuterium in place of hydrogen. The relaxed volume is 3.1% larger."], "notes_on_the_results": {"notes": ["Relaxed PrH₂: space group Fm-3m, 3 atoms in the primitive cell, 14.22 Å³ per atom, 5.56 g/cm³", "Neighbours: Pr has 8 H at 2.40 Å and 12 Pr at 3.92 Å [PrH₈ cube]. H has 4 Pr at 2.40 Å.", "Formation energy: −0.727 eV per atom, from double hcp Pr (space group P6_3/mmc) and H₂ molecules.", "Magnetism: no moments. Pr's 4f moment is left out, since its 4f electrons are held in the core. No lower state with moments came from a search in r²SCAN.", "r²SCAN had relaxed the crystal to 14.32 Å³ per atom.", "Band gap (PBE0): none, so it is a metal."]}, "run_times": {"this_calculation": ["Our DFT code, r²SCAN single point, 6 runs (3 atoms): from 4 s (9×9×9 k-mesh, light settings) to 8 s (17×17×17 k-mesh) on 4 vCPUs, summing to 36 s.", "Our DFT code, r²SCAN relaxation, 2 runs (3 atoms): 6 s (1,024 k-points, 5 steps) and 17 s (17×17×17 k-mesh, 4 steps) on 4 vCPUs (Intel Xeon).", "Our DFT code, PBE0 relaxation (3 atoms, 8×8×8 k-mesh, 4 steps): 41 s on 16 vCPUs (Intel Xeon).", "Together these used 15 vCPU-minutes."]}}